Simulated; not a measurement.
{"formula": "CsBSe3", "space_group": "P2_1/c", "property": "band gap under pressure", "method": {"name": "r²SCAN+rVV10, from cells of slightly less and more volume with the shape and atoms relaxed, at 0 K", "program": "dft", "known_error": "In our tests of r²SCAN on nine mostly stiff crystals without moments, the gap's dE/d ln V was on average 1.0 eV from the measured one and its dE/dP 7 meV per GPa, though a soft crystal's error per GPa can be many times that."}, "notes": ["The remaining notes are on the crystal's structure and ground state.", "The gap in r²SCAN+rVV10 is typically 20 to 30% too narrow, by our tests."], "caution": "Some of these results are doubtful; see the notes after them.", "values": {"gap_slope_with_pressure_meV_per_GPa": -36.2, "gap_slope_with_log_volume_eV": 0.6, "least_direct_gap_slope_with_log_volume_eV": 1.67, "hydrostatic_bulk_modulus_GPa": 16.7}, "structure": {"cell": {"a": 7.515, "b": 12.747, "c": 6.162, "beta": 107.02}, "sites": [["Cs", "4e", 0.241, 0.0768, 0.2879], ["B", "4e", 0.2011, 0.7297, 0.1542], ["Se", "4e", 0.0437, 0.6935, 0.8315], ["Se", "4e", 0.2959, 0.5923, 0.3189], ["Se", "4e", 0.4382, 0.6824, 0.6622]], "relaxed_in": "r²SCAN+rVV10", "starting_structure": "a measured one from the Crystallography Open Database"}, "ground_state": {"method": "r²SCAN+rVV10", "program": "dft", "energy_above_hull_meV_per_atom": 0, "band_gap_eV": 1.96, "magnetic_order": "none"}, "notes_on_the_results": {"notes": ["With 2% less and more volume (steps of 0.02 in ln V), and the shape and atoms relaxed, the pressure changes by +0.35 and −0.31 GPa, which is a bulk modulus of 16.7 GPa. Each 1% of volume changes a by 0.39%, b by 0.29% and c by 0.19%, and the angles too.", "The r²SCAN+rVV10 gap changes by −14 meV when squeezed and by +11 meV when stretched, so dE/d ln V is 0.60 eV and dE/dP is −36.2 meV per GPa.", "The least direct gap changes by −35 meV when squeezed and by +32 meV when stretched, so its dE/d ln V is 1.67 eV and its dE/dP is −100.1 meV per GPa.", "A slope of under 1 eV in the volume is within the method's error, so even its sign is unsure."]}, "run_times": {"this_property": ["r²SCAN+rVV10 relaxation in a fixed cell, 9 runs (20 atoms, 90 k-points): from 23 s (3 steps) to 50 s (5 steps) on 16 vCPUs (AMD EPYC), summing to 5.6 min.", "r²SCAN+rVV10 single point with band energies, 3 runs (20 atoms, bands at 32 k-points): from 7 s to 13 s (both of those: 20 k-points) on 16 vCPUs, summing to 30 s.", "Together these used 97 vCPU-minutes."]}}